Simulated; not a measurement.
{"formula": "NiAg2Au8", "space_group": "C2/m", "property": "magnetic ground state among collinear orders", "method": {"name": "r²SCAN", "program": "dft", "known_error": "On metals of V to Ni other than oxides and halides in our tests, it told rightly whether a magnet has a net moment or is an antiferromagnet in 82 of 96, made strong magnets' net moments 14% too large on average, and gave moments to 13 of 22 that have no magnetic order. Its competing phases and elements may have used any of our builds. Put on one zero, their energies agreed within 0.13 meV per atom in nine of ten, but about one magnetic run in fifty ended in another state."}, "notes": ["The moments are spins alone, and a site's is that within a sphere whose radius is about 0.4 of its atom's shortest bond.", "The values with spin–orbit coupling rest on a further run, with no atom moved and the spins started along c. All the others leave it out.", "Plain r²SCAN's moments in the antiferromagnetic metals that we tested were about right where the measured ones are large, but 1 to 2 μB too high where those are about 2 μB or less. Plain r²SCAN also gives moments, small or large, to many metals that have no magnetic order."], "caution": "Some of these results are doubtful; see the notes after them.", "values": {"magnetic_order": "antiferromagnetic", "kind_of_order_is_decided_in_this_method": false, "net_moment_μB_per_formula_unit": 0.0, "site_moments_μB": {"Ni": [0.41, -0.41]}, "with_spin_orbit": {"sizes_of_spin_moments_μB": {"Ni": 0.43}}, "without_it_on_the_same_k_points": {"sizes_of_spin_moments_μB": {"Ni": 0.51}}, "list_of_orders": [{"order": "the ground state's order (spins opposed in all of the Ni–Ni pairs at 4.09 Å and all at 6.43 Å)", "energy_meV_per_magnetic_atom": -2.6}, {"order": "no moments", "energy_meV_per_magnetic_atom": 0}]}, "structure": {"cell": {"a": 14.672, "b": 4.08, "c": 6.415, "beta": 104.98}, "sites": [["Ni", "2a", 0, 0, 0], ["Ag", "4i", 0.275, 0, 0.3648], ["Au", "4i", 0.0892, 0, 0.4404], ["Au", "4i", 0.1774, 0, 0.908], ["Au", "4i", 0.3653, 0, 0.8242], ["Au", "4i", 0.4567, 0, 0.2654]], "relaxed_in": "r²SCAN", "starting_structure": "a calculated one from the Alexandria database"}, "ground_state": {"method": "r²SCAN", "program": "dft", "energy_above_hull_meV_per_atom": 47}, "notes_on_the_results": {"notes": ["By their coarse meshes of k-points, the list's energies can be several meV off.", "The magnetic order is undecided, since the lowest states are too close to rank with confidence. The values are for one of them. Spins are opposed in all of the Ni–Ni pairs at 4.08 Å. The spins form alternating (1 1 −1) layers, 3.4 Å apart. Only some starts reach its moments, and DFT often gives such a metal moments that the real one lacks, so this one's may not be real.", "This is the lowest state found from nine collinear starts. The list's distances and energies, per Ni, are from rougher runs with fewer k-points, on the structure relaxed from parallel spins. With the two compared states relaxed and with the full k-points, this state lies 1.8 meV per Ni below the state without moments."]}}